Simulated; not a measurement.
{"property": "local vibrational modes of a defect", "host": "bulk 2H-WSe₂", "formula": "WSe2", "defect": "Nb on a site of W paired with O on a site of Se", "symbol": "Nb_W–O_Se", "charge": "-1", "space_group_of_the_host": "P6_3/mmc", "series": ["Local modes of O on a site of Se paired with another defect, in bulk 2H-WSe₂", "Local modes of Nb_W–O_Se in bulk 2H-WSe₂, by charge", "Local modes of Nb_W–O_Se(-1) across hosts"], "method": "Every value is calculated by DFT, and not measured, in the plane-wave PAW program VASP 6.6.1, and is in the meta-GGA r²SCAN unless it's under another method's name. The cell has 72 sites, on the measured lattice (Schutte et al., Journal of Solid State Chemistry, 1987, doi:10.1016/0022-4596(87)90057-0), with one mean-value k-point, a cutoff of 500 eV and the PAW files Nb_sv_GW, O_GW_new, Se_GW and W_sv_GW. Its charge has a uniform background, and its forces no correction for that. Each run began with a rough one in PBEsol, from neutral atoms, whose mismatch in charge can set off a BRMIX warning there. The form and spin that it starts from were the lowest at this charge in HSE06, in a search of many sites, shapes and spins in our DFT code, on an earlier build, in which this charge is stable for some Fermi levels. That leaves out states whose carrier spreads into the host's bands. Such a search misses a lower form in about 4% of cases. r²SCAN relaxed that start, and moved the light atom (O#1) by ±0.02 Å along three axes. The other force constants began as the perfect supercell's in r²SCAN, with guessed springs for new bonds. Those that a local mode needs were then calculated, by further moves along it, until at least 95% of it lay along calculated moves. That analysis is by our own code. To compare methods, the screened hybrid HSE06 and the GGAs PBEsol and RPBE were each set to relax the defect in that cell, and to move it there along the highest of those modes, up to three (only the highest of a degenerate set), allowing for a small change in their shape. All keep that one lattice. Each method's own would change its values. There is no dispersion term, spin–orbit coupling, temperature or zero-point expansion of the lattice.", "lab_check": "For modes of heavier atoms, r²SCAN passed a check against 45 measured lines in semiconductors, with none in an oxide. It found no mode for one. Its harmonic values of the rest were 2.0% off on average and 9% at worst, and its changes between defects in one host were 8% off, with the right sign in 269 of the 270 that were over 3%. HSE06 was about 2% off, and PBEsol and RPBE 3 to 4% too low. Over both H and heavier atoms, 45 isotope shifts were 4.6% off. Most of the measured lines were read in abstracts, reviews and tables, and no mode in a gap of the host's bands was among them.", "known_error": "In 95 defects in oxides, nitrides and other crystals with wide gaps, a cell of about twice this size changed local modes by 0.5% on average and 2.6% at most, but for one that relaxed otherwise. A 2×2×2 k-mesh changed those of about 120 defects by 0.2% on average and 3% at most. Harder PAW files at 950 eV changed 115 defects' modes by 0.5% on average and 7% at most. Moving every atom changed three defects' by at most 0.2%. A mode near a band's edge can count as local in one cell and not in another, and one can be missed if it's weakly localised, above all in a gap, or if it lies mostly on a displaced neighbour. Under 1,000 cm⁻¹ HSE06's values, which come from its forces, are now and then rough. ", "definitions": "A local mode here lies outside the perfect crystal's phonon bands (over 1% above their top, or in a gap and 2.5% clear of them), and has at least 30% of its kinetic energy on the light atoms and their neighbours. The defect's other atoms may have modes of their own, which are given apart, and only where they were calculated and lie over 2% above the bands. The point group is that of the atoms within about 3 Å of the defect, to 0.05 Å. Modes that it makes degenerate are given as one, at their mean, since the cell's shape and its k-points can split them, and can lower the point group too. Wavenumbers are harmonic unless they're called anharmonic, and are for each element's commonest isotope. Whether a mode shows in infrared absorption or Raman scattering isn't calculated. A light atom's force constants and own wavenumbers are with every other atom held, along its three principal axes, and aren't lines of a spectrum. Its quartiles are those of the wavenumbers among which its kinetic energy along that axis is shared once all atoms move. Inside the host's bands these are rough, since they rest mostly on the perfect crystal's force constants, and are no sharp lines. A small v is a vacancy.", "structure_in_r²SCAN": {"shape": "One O lies 0.66 Å from a 3-fold site of Se, with 2 W at 2.06 Å and 1 Nb at 2.11 Å. One Nb lies on a 6-fold site of W, with 1 O at 2.11 Å, 5 Se at 2.56 to 2.58 Å and 4 W at 3.10 to 3.28 Å. Those two atoms are 2.11 Å apart.", "point_group": "Cs", "atoms_Å": {"O#1": "0.000 0.000 0.000", "W#2": "-0.034 1.766 -1.052", "W#3": "1.514 -0.911 -1.051", "Nb#4": "-1.593 -0.919 -1.031", "Se#5": "-3.349 -0.027 -2.672", "Se#6": "-0.022 -0.014 -2.856", "Se#7": "-1.697 -2.886 -2.672"}, "largest_force_left_eV/Å": 0.008}, "electrons_in_r²SCAN": {"net_spin_μB": 0, "least_gap_within_one_spin_at_the_k_point_eV": 1.53, "energies_of_other_net_spins_above_it_unrelaxed_eV": {"2 μB": 1.55}}, "top_of_the_host's_phonon_bands_in_r²SCAN": "313 cm⁻¹, from the force constants of a perfect cell of 120 sites. Those lack the long-range field of the longest longitudinal optical waves, which may lie higher, or in a gap. Without that field a gap among the optical bands can also close, and a mode in it then isn't listed.", "local_modes": [{"r²SCAN_wavenumber_cm⁻¹": 524, "degeneracy": 1, "lies": "67% above the host's phonon bands", "shares_of_its_kinetic_energy": {"O#1": 0.93, "Nb#4": 0.02, "W#2": 0.02, "W#3": 0.02}, "moves_for_a_longest_of_1": {"O#1": "-0.18 -0.10 0.98", "Nb#4": "-0.03 -0.02 -0.05"}, "changes_of_bonds_with_those_moves": {"O#1–W#2": 0.63, "O#1–W#3": 0.63, "O#1–Nb#4": 0.36}, "direction_of_O#1's_move": "12° from the c axis", "isotopes_in_r²SCAN": [{"change": "¹⁸O in place of ¹⁶O at O#1", "wavenumber_cm⁻¹": 496, "shift_cm⁻¹": -27.7}], "by_method_cm⁻¹": {"r²SCAN": 524, "HSE06": 534, "PBEsol": 512, "RPBE": 500}, "methods'_range_as_%_of_their_mean": 6.5}, {"r²SCAN_wavenumber_cm⁻¹": 494, "degeneracy": 1, "lies": "58% above the host's phonon bands", "shares_of_its_kinetic_energy": {"O#1": 0.95}, "moves_for_a_longest_of_1": {"O#1": "-0.52 0.86 0.00"}, "changes_of_bonds_with_those_moves": {"O#1–W#2": -0.78, "O#1–W#3": 0.8}, "direction_of_O#1's_move": "90° from the c axis", "isotopes_in_r²SCAN": [{"change": "¹⁸O in place of ¹⁶O at O#1", "wavenumber_cm⁻¹": 467, "shift_cm⁻¹": -26.8}], "by_method_cm⁻¹": {"r²SCAN": 494, "HSE06": 502, "PBEsol": 491, "RPBE": 477}, "methods'_range_as_%_of_their_mean": 5.2}, {"r²SCAN_wavenumber_cm⁻¹": 474, "degeneracy": 1, "lies": "52% above the host's phonon bands", "shares_of_its_kinetic_energy": {"O#1": 0.93, "Nb#4": 0.06}, "moves_for_a_longest_of_1": {"O#1": "0.84 0.51 0.18", "Nb#4": "-0.08 -0.05 -0.05"}, "changes_of_bonds_with_those_moves": {"O#1–W#2": -0.35, "O#1–W#3": -0.31, "O#1–Nb#4": 1.05}, "direction_of_O#1's_move": "79° from the c axis", "isotopes_in_r²SCAN": [{"change": "¹⁸O in place of ¹⁶O at O#1", "wavenumber_cm⁻¹": 449, "shift_cm⁻¹": -25.0}], "by_method_cm⁻¹": {"r²SCAN": 474, "HSE06": 484, "PBEsol": 471, "RPBE": 459}, "methods'_range_as_%_of_their_mean": 5.3}, {"r²SCAN_wavenumber_cm⁻¹": 321, "degeneracy": 1, "lies": "3% above the host's phonon bands, but so near them that the longest longitudinal optical waves, which the cell lacks, may reach it", "motion": "It's mostly a motion of other atoms, with under a tenth of its kinetic energy on O#1.", "shares_of_its_kinetic_energy": {"Nb#4": 0.41, "Se#6": 0.11, "Se#5": 0.04, "Se#7": 0.04}, "moves_for_a_longest_of_1": {"O#1": "0.07 0.05 0.29", "W#2": "0.00 0.03 0.11", "W#3": "0.03 -0.02 0.10", "Nb#4": "-0.27 -0.15 0.95", "Se#5": "-0.11 0.07 -0.32", "Se#6": "0.17 0.09 -0.53", "Se#7": "0.00 -0.12 -0.32"}}, {"r²SCAN_wavenumber_cm⁻¹": 170, "degeneracy": 1, "lies": "in the gap between the host's phonon bands, from 147 to 175 cm⁻¹", "motion": "It's mostly a motion of other atoms, with under a tenth of its kinetic energy on O#1.", "shares_of_its_kinetic_energy": {"Se#6": 0.14, "Nb#4": 0.14, "W#3": 0.14, "W#2": 0.13, "Se#7": 0.09, "Se#5": 0.09}, "moves_for_a_longest_of_1": {"O#1": "-0.04 -0.01 -0.51", "W#2": "0.03 0.62 -0.04", "W#3": "0.57 -0.28 -0.05", "Nb#4": "-0.82 -0.41 -0.14", "Se#5": "-0.64 0.17 -0.39", "Se#6": "-0.61 -0.36 0.70", "Se#7": "-0.12 -0.69 -0.37"}, "changes_of_bonds_with_those_moves": {"O#1–W#2": 0.3, "O#1–W#3": 0.34, "O#1–Nb#4": 0.58}}], "light_atoms_in_r²SCAN": [{"atom": "O#1", "neighbours_Å": {"W#2": 2.055, "W#3": 2.056, "Nb#4": 2.108}, "principal_axes": [{"axis": "-0.23 -0.13 0.96", "force_constant_eV/Å²": 15.2, "own_wavenumber_cm⁻¹": 508, "quartiles_cm⁻¹": [520, 520, 520]}, {"axis": "-0.51 0.86 -0.01", "force_constant_eV/Å²": 13.7, "own_wavenumber_cm⁻¹": 483, "quartiles_cm⁻¹": [490, 490, 490]}, {"axis": "0.83 0.50 0.27", "force_constant_eV/Å²": 12.4, "own_wavenumber_cm⁻¹": 459, "quartiles_cm⁻¹": [470, 470, 470]}]}], "bonds_by_method_Å": {"mean from O#1 to W#2 and W#3": {"r²SCAN": 2.056, "HSE06": 2.05, "PBEsol": 2.052, "RPBE": 2.074}}, "host_crystal": {"primitive_cell_Å": ["3.2820 0.0000 0.0000", "-1.6410 2.8423 0.0000", "0.0000 0.0000 12.9600"], "supercell_matrices": {"72 sites": [[-2, 2, 0], [-4, -2, 0], [1, 0, 1]]}}, "run_times": ["r²SCAN relaxation, force constants and local modes, in VASP, in the small cell (72 atoms): 2,765 s on 16 vCPUs (AMD EPYC).", "HSE06 relaxation and displacements, in VASP, in the small cell (72 atoms): 6,703 s on 32 vCPUs (Intel Xeon).", "PBEsol relaxation and displacements, in VASP, in the small cell (72 atoms): 738 s on 16 vCPUs (AMD EPYC).", "RPBE relaxation and displacements, in VASP, in the small cell (72 atoms): 976 s on 16 vCPUs (AMD EPYC).", "r²SCAN single point at another spin, in VASP, in the small cell (72 atoms): 268 s on 32 vCPUs (AMD EPYC)."]}